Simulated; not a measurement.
{"formula": "CePtGa3", "space_group": "I4mm", "property": "relaxed structure and formation energy", "method": {"name": "r²SCAN", "program": "dft", "known_error": "On alloys and other crystals with few anions or none in our tests, it missed measured formation enthalpies by 0.05 eV per atom and volumes by 1.5% on average."}, "notes": ["A learned potential took the relaxation's first steps, and DFT finished it. No distortion of lower symmetry was looked for, except any that an order of spins or orbitals brings, so the crystal may be unstable against one.", "The values with spin–orbit coupling rest on a further run, with no atom moved and the spins started along c. All the others leave it out.", "The hull is built from a list of measured and predicted phases of these elements, in the same method. Most of those were relaxed by a learned potential and then loosely by DFT, which in a few left the potential's cell as it was.", "In our tests the cohesive energies of 22 transition metals missed by 0.4 eV per atom on average, and a compound carries its elements' errors in proportion.", "The states at the Fermi level are averaged over about 0.1 eV.", "A label such as Ga1 counts that element's sites, in the structure's order.", "The formation energy is relative to fcc Ce, fcc Pt and α-Ga.", "r²SCAN leaves the 4f electron of trivalent Ce at the Fermi level, which can make an insulator a metal. A partly filled 4f shell has several states in r²SCAN, and a calculation can end in one that is up to 0.1 eV per atom above the lowest.", "r²SCAN can give a metal moments that are too large, or that the real one lacks, and can choose the wrong order.", "The moment on Ce is the spin alone, without the orbital moment, which opposes the spin and is usually larger."], "caution": "Some of these results are doubtful; see the notes after them.", "values": {"formation_energy_eV_per_atom": -0.871, "energy_above_hull_meV_per_atom": 6, "cohesive_energy_eV_per_atom": 4.5, "band_gap_eV": 0.0, "states_at_fermi_level_per_eV_per_atom": 0.63, "unenhanced_sommerfeld_coefficient_mJ_per_K2_per_mol_of_atoms": 1.48, "density_g_per_cm3": 9.21, "volume_Å3_per_atom": 19.62, "magnetic_order": "antiferromagnetic", "kind_of_order_is_decided_in_this_method": false, "net_moment_μB_per_formula_unit": 0.0, "formation_energy_with_spin_orbit_eV_per_atom": -0.863, "band_gap_with_spin_orbit_eV": 0.0, "states_at_fermi_level_with_spin_orbit_per_eV_per_atom": 0.64, "dimensions_of_bonding": 3, "is_polar": true, "nearest_neighbours_Å": {"Pt–Ga": 2.44, "Ce–Ga": 3.2}, "neighbours": {"Ce": "12 Ga (4 at 3.20, 4 at 3.31 and 4 at 3.49 Å) and 4 Pt at 3.40 Å", "Pt": "5 Ga (1 at 2.44 and 4 at 2.49 Å) and 4 Ce at 3.40 Å", "Ga1": "1 Pt at 2.44 Å, 4 Ga at 2.67 Å and 4 Ce at 3.20 Å", "Ga2": "2 Pt at 2.49 Å, 6 Ga (2 at 2.67 and 4 at 3.06 Å) and 4 Ce (2 at 3.31 and 2 at 3.49 Å) [distorted cuboctahedron]"}, "lowest_mixture_of_other_formulas": [{"formula": "CePt2Ga4", "space_group": "Pnma", "share_of_atoms": 0.7, "formation_energy_eV_per_atom": -0.873, "structure_is_from": "Alexandria"}, {"formula": "CeGa2", "space_group": "I4_1/amd", "share_of_atoms": 0.3, "formation_energy_eV_per_atom": -0.733, "structure_is_by_analogy": true}], "energy_above_that_mixture_meV_per_atom": -40}, "structure": {"cell": {"a": 4.323, "c": 10.498}, "sites": [["Ce", "2a", 0, 0, 0], ["Pt", "2a", 0, 0, 0.3575], ["Ga", "2a", 0, 0, 0.5901], ["Ga", "4b", 0, 0.5, 0.2391]], "relaxed_in": "r²SCAN", "before_relaxation": {"source": "a calculated one from the Open Quantum Materials Database", "space_group": "I4mm", "cell": {"a": 4.377, "c": 10.562}, "sites": [["Ce", "2a", 0, 0, 0], ["Pt", "2a", 0, 0, 0.3585], ["Ga", "2a", 0, 0, 0.592], ["Ga", "4b", 0, 0.5, 0.2419]]}}, "notes_on_the_results": {"notes": ["The crystal lies 6 meV per atom above another structure of this formula, one built by analogy in space group Cmcm. That structure has a formation energy of −0.876 eV per atom and 19.4 Å³ per atom, and is listed with 10 atoms in its primitive cell. On its own mesh of k-points, that structure's gap is zero in r²SCAN.", "The relaxed crystal is itself among the listed phases, one from our own calculations.", "The magnetic order is undecided, since the lowest states are too close to rank with confidence."]}, "run_times": {"relaxation_and_ground_state": ["r²SCAN single point, 6 runs: from 24 s (5 atoms, 512 k-points, light settings) to 4.0 min (10 atoms, 256 k-points, spin-polarised, light settings) on 4 vCPUs (AMD EPYC), summing to 9.5 min.", "r²SCAN single point, 4 runs (10 atoms, spin-polarised): from 65 s (256 k-points, light settings) to 5.8 min (480 k-points) on 16 vCPUs (AMD EPYC), summing to 11 min.", "r²SCAN relaxation (5 atoms, 400 k-points, spin-polarised, 5 steps): 3.1 min on 4 vCPUs (AMD EPYC).", "r²SCAN relaxation (10 atoms, 240 k-points, spin-polarised, 5 steps): 2.4 min on 16 vCPUs (AMD EPYC).", "r²SCAN single point with band energies (10 atoms, 480 k-points, bands at 314 k-points, spin-polarised): 4.5 min on 16 vCPUs (AMD EPYC).", "r²SCAN single point with density of states (10 atoms, 108 k-points, 864-point k-mesh for the density of states, spin-polarised): 1.7 min on 16 vCPUs (AMD EPYC).", "r²SCAN+SOC single point with density of states (10 atoms, 108 k-points, 864-point k-mesh for the density of states): 7.6 min on 16 vCPUs (AMD EPYC).", "Together these used 8.1 vCPU-hours."]}}